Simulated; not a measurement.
{"formula": "YP3O9", "space_group": "P2_1/m", "property": "band gap under pressure", "method": {"name": "r²SCAN, from cells of slightly less and more volume with the shape and atoms relaxed, at 0 K", "program": "dft", "known_error": "In our tests of r²SCAN on nine mostly stiff crystals without moments, the gap's dE/d ln V was on average 1.0 eV from the measured one and its dE/dP 7 meV per GPa, though a soft crystal's error per GPa can be many times that."}, "notes": ["The remaining notes are on the crystal's structure and ground state.", "The gap in r²SCAN is typically 20 to 30% too narrow, by our tests."], "caution": "Some of these results are doubtful; see the notes after them.", "values": {"gap_slope_with_pressure_meV_per_GPa": null, "gap_slope_with_log_volume_eV": null, "least_direct_gap_slope_with_log_volume_eV": null, "hydrostatic_bulk_modulus_GPa": 53.2}, "structure": {"cell": {"a": 7.008, "b": 9.714, "c": 11.047, "beta": 91.86}, "sites": [["Y", "2e", 0.1731, 0.25, 0.4633], ["Y", "2e", 0.3117, 0.25, 0.9815], ["P", "2e", 0.6851, 0.25, 0.3727], ["P", "2e", 0.8224, 0.25, 0.8949], ["P", "4f", 0.2663, 0.0102, 0.2326], ["P", "4f", 0.3271, 0.0339, 0.716], ["O", "2e", 0.4904, 0.25, 0.4228], ["O", "2e", 0.626, 0.25, 0.9424], ["O", "2e", 0.8524, 0.25, 0.4595], ["O", "2e", 0.989, 0.25, 0.9816], ["O", "4f", 0.1492, 0.0864, 0.32], ["O", "4f", 0.151, 0.6251, 0.1974], ["O", "4f", 0.2292, 0.0911, 0.6057], ["O", "4f", 0.2804, 0.0902, 0.8363], ["O", "4f", 0.2959, 0.6279, 0.723], ["O", "4f", 0.3279, 0.0839, 0.122], ["O", "4f", 0.449, 0.5503, 0.3052]], "relaxed_in": "r²SCAN", "starting_structure": "a measured one from the Crystallography Open Database"}, "ground_state": {"method": "r²SCAN", "program": "dft", "energy_above_hull_meV_per_atom": 0, "band_gap_eV": 6.63, "magnetic_order": "none"}, "notes_on_the_results": {"notes": ["With 2% less and more volume (steps of 0.02 in ln V), and the shape and atoms relaxed, the pressure changes by +1.08 and −1.04 GPa, which is a bulk modulus of 53.2 GPa. Each 1% of volume changes a by 0.38%, b by 0.10% and c by 0.53%, and the angles too.", "The r²SCAN gap changes by +42 meV when squeezed and by −58 meV when stretched. Those make no single slope. The squeezed side alone gives a dE/d ln V of −2.11 eV and the stretched side −2.88, and neither counts as a result.", "The least direct gap changes by +34 meV when squeezed and by −60 meV when stretched. Those make no single slope. The squeezed side alone gives a dE/d ln V of −1.69 eV and the stretched side −3.01, and neither counts as a result."]}, "run_times": {"this_property": ["r²SCAN relaxation in a fixed cell, 9 runs (52 atoms, 60 k-points): from 42 s (4 steps) to 2.7 min (7 steps) on 16 vCPUs (AMD EPYC), summing to 14 min.", "r²SCAN single point with band energies, 3 runs (52 atoms): from 19 s to 38 s (both of those: 12 k-points, bands at 22 k-points) on 16 vCPUs (AMD EPYC), summing to 82 s.", "Together these used 4.1 vCPU-hours."]}}